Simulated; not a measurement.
{"formula": "Yb4Rh7As6", "space_group": "Im-3m", "property": "plasma frequency and Fermi velocity", "method": {"name": "r²SCAN", "program": "The DFT code and BoltzTraP2 26.3.1", "known_error": "In our tests on 28 metals, its plasma frequencies missed the measured ones by 13% in the median and were mostly too high, most of all in the magnets Fe and FeSn, at 1.7 and 2.6 times the measured."}, "notes": ["BoltzTraP2 interpolated the bands from 1183 irreducible k-points. The sums over the Fermi surface are at 300 K, without spin–orbit coupling. The plasma frequency is Drude's, unscreened. All electrons are taken to have one mean free path λ, which isn't calculated. Correlations that make electrons heavier are left out.", "These are the figures of the magnetic order that is given, and can change much with that order.", "The remaining notes are on the crystal's structure and ground state.", "r²SCAN binds trivalent Yb too weakly, by about 0.6 eV for each Yb atom beyond its usual error, and divalent YbCl₂ by 0.4, in our tests against measurement. It also puts Yb's filled 4f levels too high, which narrows the gap of a compound of divalent Yb or closes it.", "r²SCAN can give a metal moments that are too large, or that the real one lacks, and can choose the wrong order."], "caution": "The crystal's structure or ground state is in some doubt; see the notes after the results.", "structure": {"cell": {"a": 8.324}, "sites": [["Yb", "8c", 0.25, 0.25, 0.25], ["Rh", "2a", 0, 0, 0], ["Rh", "12d", 0.25, 0, 0.5], ["As", "12e", 0.3204, 0, 0]], "relaxed_in": "r²SCAN", "starting_structure": "a measured one from the Crystallography Open Database"}, "values": {"plasma_frequency_eV": 1.95, "rms_fermi_velocity_1e5_m_per_s": 1.18, "resistivity_times_mean_free_path_1e-16_ohm_m2": 23.2, "spin_polarisation_of_current_percent": 39}, "ground_state": {"method": "r²SCAN", "program": "dft", "energy_above_hull_meV_per_atom": 0, "magnetic_order": "ferromagnetic", "kind_of_order_is_decided_in_this_method": false}, "notes_on_the_results": {"notes": ["The mean plasma frequency is 1.63 eV for the majority spin and 1.08 eV for the minority spin, which add in squares. In these sums the two spins have 0.21 and 1.56 states per eV and atom, with root-mean-square velocities of 2.88 and 0.69 × 10⁵ m/s. With one relaxation time, the current's spin polarisation is 39%, in favour of the majority spin.", "The remaining notes are on the crystal's structure and ground state.", "The magnetic order is undecided, since the lowest states are too close to rank with confidence.", "The search for the ground state has two passes, and its times and messages cover both. That descent is used where it ends clearly lower. The competing phases had no such descent, so a magnetic one may have a lower state too, which would raise the crystal against it.", "The filling of the orbitals can lower the symmetry, and so split sites and k-points that would be equivalent. The space group, polarity and names of k-points here are those of the structure with any slight distortion averaged out."]}, "run_times": {"this_property": ["r²SCAN single point with band energies, 11 runs (17 atoms, 288 k-points, spin-polarised): from 2.5 min (bands at 180 k-points) to 7.4 min (bands at 160 k-points) on 4 vCPUs (Intel Xeon), summing to 54 min.", "r²SCAN single point with band energies, 6 runs (17 atoms, 288 k-points, spin-polarised): from 1.8 min (bands at 295 k-points) to 4.0 min (bands at 227 k-points) on 16 vCPUs (Intel Xeon), summing to 15 min.", "BoltzTraP2, band interpolation and Boltzmann transport, 5 runs (17 atoms, 26 bands): from 10 s (180 irreducible k-points) to 33 s (1,183 irreducible k-points) on 4 vCPUs, summing to 76 s.", "Together these used 7.6 vCPU-hours."]}}